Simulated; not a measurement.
{"formula": "Li(O2)4", "space_group": "R-3m", "property": "surface energy and work function", "of": {"face": "(1 1 -2 0)", "terminations": ["LiO4, with 4 O at 1.44 Å beneath it as cut", "4 O, with LiO4 at 1.44 Å beneath it as cut"]}, "method": {"name": "r²SCAN on a slab", "program": "dft", "known_error": "In our r²SCAN tests on four faces of Fe and Ni, work functions were 0.25 to 1.0 eV too low, and Fe's mean surface energy matched measurement; other magnets' are untested."}, "notes": ["The surface stress is rough: in our test on one face of a metal, it went from 0.8 to 1.9 N/m with the mesh and the thickness.", "The moments are sizes, for each element's outermost atoms, however deep those lie. Each is within a sphere whose radius is about 0.4 of its atom's shortest bond, so a change in that bond at the face changes the value by that alone.", "The cut breaks 5.3 Li–O (2.10 Å) bonds per nm², for the two new faces together.", "The slab's two sides differ, so its energy and stress are their means, and any pair of numbers is in the order of the terminations.", "The slab is bare and stoichiometric. A learned potential (PET-OMat) chose its cut and starting positions, from which r²SCAN relaxed it, with its middle held. A reconstruction may have been missed, and no other thickness was tried.", "The remaining notes are on the crystal's structure and ground state.", "r²SCAN can give a metal moments that are too large, or that the real one lacks, and can choose the wrong order."], "caution": "Some of these results are doubtful; see the notes after them.", "values": {"mean_surface_energy_J_per_m2": 0.16, "work_function_eV": [4.71, 4.94], "mean_tensile_surface_stress_averaged_over_directions_N_per_m": 0.0, "outer_atoms_move_out_from_slab_middle_A": [{"O": {"least": -0.08, "greatest": 0.09}, "Li": -0.43}, {"O": 0.06}], "moment_within_spheres_of_topmost_atoms_μB": [{"O": 0.51}, {"O": 0.54}], "their_moment_within_spheres_in_the_crystal_μB": [{"O": 0.51}, {"O": 0.49}]}, "structure": {"cell": {"a": 5.764, "c": 11.387}, "sites": [["Li", "3a", 0, 0, 0], ["O", "6c", 0, 0, 0.4472], ["O", "18h", 0.1661, 0.8339, 0.7789]], "relaxed_in": "r²SCAN", "starting_structure": "a calculated one from the Alexandria database", "slab": {"atoms": 36, "thickness_A": 11.5, "surface_cell": {"a": 5.05, "b": 7.66, "gamma": 78.5}}}, "ground_state": {"method": "r²SCAN", "program": "dft", "energy_above_hull_meV_per_atom": 56, "magnetic_order": "ferrimagnetic", "kind_of_order_is_decided_in_this_method": false}, "notes_on_the_results": {"notes": ["The slab was started in the crystal's magnetic order, and no other was tried, but the spins of some O atoms near a face turned over.", "The atoms of so soft a crystal can stay where the learned potential left them, with forces under the limit, so the outer atoms' moves are unsure.", "Another cut of this face, which the learned potential puts about as low or lower, wasn't calculated to the end or failed a check.", "The remaining notes are on the crystal's structure and ground state.", "The crystal's relaxation began in space group P1 with 9 atoms in the primitive cell, and ended within 0.03 Å of the higher symmetry of space group R-3m.", "The magnetic order is undecided, since the lowest states are too close to rank with confidence.", "The crystal's O₂ or O₃ groups have unpaired electrons, which r²SCAN spreads into a band. The superoxides of K, Rb and Cs are really insulators (Kováčik et al., 2012, arXiv:1206.1423), and this crystal may well be one too."]}, "run_times": {"this_property": ["The learned potential PET-OMat, first guess at the structure, which DFT may not use (9 atoms): 15 s on 4 vCPUs (Intel Xeon).", "The learned potential PET-OMat, screening and relaxations of candidate slabs, 3 runs (at most 96 atoms): from 94 s (1 face) to 12 min (12 faces) on 16 vCPUs (AMD EPYC), summing to 19 min.", "r²SCAN relaxation in a fixed cell, 5 runs (spin-polarised, cell with vacuum): from 1.8 min (36 atoms, 40 k-points, 10 steps) to 11 min (36 atoms, 40 k-points, 22 steps) on 16 vCPUs, summing to 39 min.", "r²SCAN single point, 8 runs (spin-polarised): from 58 s (27 atoms, 110 k-points, cell with vacuum) to 12 min (45 atoms, 70 k-points, cell with vacuum) on 16 vCPUs, summing to 24 min.", "Together these used 22 vCPU-hours.", "These runs were for 5 cuts of its faces together."]}}